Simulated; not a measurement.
{"material": "amorphous SiO₂/largely crystalline HfO₂ with an oxide layer of 75% Ti and 25% Hg", "family": "dipole layers between amorphous silica and largely crystalline hafnia", "design": {"dopant": "Ti", "codopant": "Hg", "share": 25}, "added_cations_1e14_per_cm2": {"Hg": 1.81, "Ti": 5.44}, "method": "Learned potentials made this structure. NEP89 quenched the two films, and PET-MAD relaxed them, and then, with every mass set to 25 u, melted the middle of the stack at 5000 K, held it at 3200 K for 4.5 ps, cooled it to 1400 K in 9 ps and then to 100 K, and relaxed it. r²SCAN at 500 eV (PAW, Γ point, dipole correction) then relaxed it for up to 12 steps, towards 0.12 eV/Å. Atoms tagged 0 stayed where the potentials put them, and those tagged 2 moved as one body. The undoped stacks' and crystalline oxides' values were calculated beforehand in the DFT code, with the same PAW files. A threshold shift is the vacuum step of a blank, which is the same stack with a layer of HfO₂, less this stack's.", "check_against_measurements": "This method missed its check: for six elements, differences between mean shifts were 0.32 V off, where 0.25 was allowed and predicting no change gives 0.44. That supports a large change's direction, and not its size. The other quantities are unchecked. No measured shift was compared for Hg. Measured with Ti alone, in other stacks: about +0.25 V for 1 nm of its oxide (Maeng et al., Applied Physics Letters 96, 082905, 2010).", "limits": "There is no silicon channel, gate metal or fixed charge, and the layer was put at the interface by hand. The potentials have no explicit long-range electrostatics. PET-MAD's energies favour large dipoles more than r²SCAN's do, so it probably exaggerates differences between layers. The slab's free faces can set its gap. The melt's height is fixed by an assumed volume for each oxide, which the added thickness mostly repeats.", "note": "This is one small glass. Its step scatters from glass to glass by 0.6 to 1.2 V, depending on the layer, so only the mean of many is a prediction. A state's shares are as the DFT code divides it among the atoms, and another division would give other shares.", "zero_of_the_shifts": "The blank only adds HfO₂ to HfO₂, which should shift nothing, yet its vacuum step lies 0.26 ± 0.05 V from that of the stack with no layer, for an unknown cause. So the zero of these shifts is unsure by about that much, and those from the blank were mostly more negative than the measured ones.", "threshold_shift_of_all_cells_V": {"mean": -0.39, "standard_error": 0.068, "cells": 112, "mean_from_the_stack_with_no_layer": -0.12}, "r2SCAN": {"vacuum_step_hafnia_less_silica_eV": -1.003, "slab_gap_eV": 2.924, "highest_filled_state_shares": {"Si": 0.0, "O": 0.95, "Hf": 0.04, "Ti": 0.01, "Hg": 0.0}, "lowest_empty_state_shares": {"Si": 0.02, "O": 0.2, "Hf": 0.01, "Ti": 0.77, "Hg": 0.01}, "threshold_shift_V": -0.393, "largest_force_left_eV_per_angstrom": 0.103, "dopants": {"Hg": {"effective_coordination_number": 2.03, "oxygen_bond_angstrom": 1.998, "share_of_its_oxygens_on_Si": 0.33, "share_of_its_oxygens_on_Hf": 0.0}, "Ti": {"effective_coordination_number": 4.41, "oxygen_bond_angstrom": 1.879, "share_of_its_oxygens_on_Si": 0.37, "share_of_its_oxygens_on_Hf": 0.63}}, "Si_O_Si_bridges": 42, "oxygens_on_one_Si": 12, "O_O_bonds": 0}, "structure_from_the_learned_potentials": {"cell_angstrom": [10.5, 10.5, 29.0], "elements": "Si O O Si O O O O O O O O O O Si O O O O Si O Si O Si O O O Si O O Si O Si Si O O O O O Si O O Si Si Si Si Si O O O O O O Si Si O O O Si Si Si Si O O O O O O Si Si O O O O Hf O O Hf Hf O O Hf O O O O O Hf Hf O O Hf Hf O O Hf O O O O O Hf O O O Hf Hf Hf O O Hf O O O Hf O O O O O O O O Hf O Hf Hf Hf Hf O O O O O O O O Hf Hf Hf Hf O O O O O O Ti Ti O Ti O O O Ti O O O O Ti O Hg Ti O O Hg", "tags": "1001111100110100100000001010110110011001000101000001100100111100111110012212212222211111122211212111212122211212122211221122112121112212122211111111111111111111111111", "positions_angstrom": [[5.773, 5.311, 9.965], [6.033, 1.217, 6.397], [3.886, 8.082, 8.712], [4.712, 2.705, 10.694], [1.32, 1.441, 12.012], [8.474, 5.906, 12.085], [10.342, 0.448, 9.872], [7.16, 4.514, 10.222], [4.447, 2.524, 8.123], [1.002, 2.716, 5.36], [2.797, 0.986, 14.651], [6.115, 2.215, 9.993], [8.086, 0.843, 8.082], [1.416, 7.802, 9.774], [3.244, 1.565, 8.653], [6.092, 9.52, 7.929], [6.425, 1.012, 17.746], [9.304, 9.105, 8.131], [6.905, 5.936, 6.125], [1.547, 9.244, 5.964], [5.449, 5.414, 8.376], [9.769, 4.477, 8.592], [0.288, 3.91, 7.492], [2.596, 6.413, 6.086], [6.634, 0.313, 12.425], [10.462, 9.365, 5.684], [7.99, 10.135, 10.343], [6.982, 0.121, 7.099], [0.268, 6.966, 11.874], [4.58, 4.313, 10.55], [2.14, 1.703, 5.974], [0.183, 4.578, 12.784], [5.485, 9.669, 12.107], [4.805, 9.402, 8.9], [7.857, 9.764, 6.03], [8.817, 3.152, 8.965], [2.861, 7.702, 12.022], [8.753, 5.523, 7.902], [1.642, 5.239, 5.488], [1.338, 4.396, 13.923], [5.622, 3.816, 6.224], [9.032, 7.354, 6.068], [8.516, 5.862, 6.338], [8.018, 0.61, 11.668], [4.952, 2.414, 6.572], [0.277, 0.314, 11.482], [9.152, 8.893, 6.496], [4.192, 6.049, 6.067], [2.104, 0.169, 5.422], [2.278, 7.878, 5.382], [9.487, 4.816, 5.477], [3.263, 2.031, 10.196], [1.062, 9.455, 11.739], [5.515, 5.344, 6.74], [2.284, 7.912, 8.464], [5.101, 9.638, 10.516], [2.138, 6.531, 7.642], [2.01, 1.713, 7.611], [8.997, 10.39, 9.091], [1.433, 7.94, 11.383], [10.003, 5.568, 11.66], [7.603, 2.988, 10.039], [3.814, 0.082, 8.49], [1.738, 9.137, 7.567], [10.228, 5.033, 10.091], [8.215, 2.196, 11.318], [5.887, 6.608, 10.863], [8.939, 8.722, 17.918], [3.676, 10.037, 14.686], [0.465, 4.179, 5.902], [3.65, 2.209, 5.625], [4.222, 10.103, 13.12], [7.247, 10.086, 23.574], [1.999, 3.074, 23.591], [10.248, 6.885, 17.988], [1.999, 10.079, 23.579], [4.442, 6.572, 23.64], [4.787, 10.069, 18.297], [5.871, 3.075, 22.1], [9.686, 3.078, 23.637], [7.246, 3.082, 23.567], [0.626, 10.08, 22.107], [9.688, 6.582, 23.631], [1.439, 3.754, 17.769], [0.837, 8.71, 18.137], [5.665, 5.204, 13.112], [3.802, 8.36, 18.007], [4.845, 3.199, 18.23], [7.75, 4.884, 19.466], [1.999, 6.582, 23.59], [4.442, 3.069, 23.635], [0.628, 3.081, 22.116], [2.256, 4.871, 19.42], [1.699, 6.478, 17.321], [10.011, 4.829, 21.822], [7.778, 7.916, 16.065], [2.035, 8.327, 21.628], [3.364, 10.061, 19.788], [3.828, 4.873, 18.156], [6.106, 10.003, 19.859], [7.283, 8.329, 21.622], [2.21, 2.434, 16.396], [10.01, 8.331, 21.816], [0.911, 6.534, 19.897], [2.038, 4.832, 21.634], [8.541, 8.33, 23.204], [3.291, 1.322, 23.213], [7.564, 8.36, 19.491], [6.202, 6.667, 19.936], [7.285, 4.837, 21.618], [2.316, 1.336, 19.553], [4.442, 10.072, 23.638], [7.23, 6.928, 14.475], [9.688, 10.08, 23.63], [8.538, 1.33, 23.202], [7.282, 1.33, 21.616], [1.113, 1.225, 17.851], [3.771, 1.293, 18.026], [10.01, 1.333, 21.818], [4.755, 1.323, 21.816], [7.805, 9.838, 15.534], [4.034, 3.088, 16.304], [4.76, 4.826, 21.825], [3.291, 8.322, 23.213], [6.13, 2.87, 19.866], [4.921, 6.555, 18.25], [8.538, 4.829, 23.205], [2.304, 8.257, 19.498], [5.872, 10.075, 22.105], [3.458, 6.601, 19.77], [9.52, 4.708, 18.184], [8.68, 3.071, 19.803], [2.035, 1.334, 21.628], [4.758, 8.323, 21.822], [6.354, 4.809, 18.028], [7.248, 6.581, 23.584], [8.702, 10.122, 19.881], [0.629, 6.58, 22.113], [5.877, 6.576, 22.11], [3.294, 4.823, 23.218], [7.603, 1.359, 19.511], [9.379, 6.835, 16.24], [6.431, 8.095, 17.7], [4.34, 6.51, 16.188], [1.007, 3.315, 15.084], [6.118, 8.323, 12.666], [3.393, 3.095, 19.758], [2.864, 1.863, 12.871], [2.695, 6.942, 15.837], [2.844, 8.738, 15.119], [10.126, 10.185, 18.57], [0.806, 10.272, 20.021], [8.721, 6.692, 19.484], [6.942, 2.125, 15.132], [6.888, 6.636, 12.678], [9.187, 1.366, 18.102], [2.604, 3.615, 13.161], [1.969, 5.784, 14.508], [4.901, 10.276, 15.805], [10.217, 3.015, 18.504], [9.428, 0.284, 12.403], [6.141, 3.69, 14.274], [6.622, 0.609, 15.911], [0.815, 3.018, 20.012], [4.583, 2.206, 12.241], [3.883, 6.1, 12.582]]}, "structure_after_r2SCAN": {"cell_angstrom": [10.5, 10.5, 29.0], "elements": "Si O O Si O O O O O O O O O O Si O O O O Si O Si O Si O O O Si O O Si O Si Si O O O O O Si O O Si Si Si Si Si O O O O O O Si Si O O O Si Si Si Si O O O O O O Si Si O O O O Hf O O Hf Hf O O Hf O O O O O Hf Hf O O Hf Hf O O Hf O O O O O Hf O O O Hf Hf Hf O O Hf O O O Hf O O O O O O O O Hf O Hf Hf Hf Hf O O O O O O O O Hf Hf Hf Hf O O O O O O Ti Ti O Ti O O O Ti O O O O Ti O Hg Ti O O Hg", "tags": "1001111100110100100000001010110110011001000101000001100100111100111110012212212222211111122211212111212122211212122211221122112121112212122211111111111111111111111111", "positions_angstrom": [[5.768, 5.284, 9.944], [6.033, 1.217, 6.397], [3.886, 8.082, 8.712], [4.777, 2.685, 10.66], [1.278, 1.451, 11.873], [8.494, 5.975, 11.913], [10.336, 0.4, 9.852], [7.15, 4.488, 10.229], [4.447, 2.524, 8.123], [1.002, 2.716, 5.36], [2.766, 0.885, 14.362], [6.157, 2.182, 9.934], [8.086, 0.843, 8.082], [1.411, 7.82, 9.771], [3.244, 1.565, 8.653], [6.092, 9.52, 7.929], [6.455, 0.884, 17.306], [9.304, 9.105, 8.131], [6.905, 5.936, 6.125], [1.547, 9.244, 5.964], [5.449, 5.414, 8.376], [9.769, 4.477, 8.592], [0.288, 3.91, 7.492], [2.596, 6.413, 6.086], [6.659, 0.287, 12.451], [10.462, 9.365, 5.684], [7.979, 10.131, 10.341], [6.982, 0.121, 7.099], [0.348, 6.927, 11.898], [4.576, 4.275, 10.482], [2.14, 1.703, 5.974], [0.089, 4.476, 12.617], [5.547, 9.626, 12.032], [4.805, 9.402, 8.9], [7.857, 9.764, 6.03], [8.844, 3.15, 8.987], [2.932, 7.665, 11.947], [8.753, 5.523, 7.902], [1.642, 5.239, 5.488], [1.299, 4.285, 13.678], [5.622, 3.816, 6.224], [9.032, 7.354, 6.068], [8.516, 5.862, 6.338], [8.036, 0.594, 11.673], [4.952, 2.414, 6.572], [0.276, 0.266, 11.45], [9.152, 8.893, 6.496], [4.192, 6.049, 6.067], [2.104, 0.169, 5.422], [2.278, 7.878, 5.382], [9.487, 4.816, 5.477], [3.301, 1.991, 10.218], [1.096, 9.434, 11.755], [5.515, 5.344, 6.74], [2.284, 7.912, 8.464], [5.184, 9.638, 10.462], [2.138, 6.531, 7.642], [2.01, 1.713, 7.611], [8.982, 10.376, 9.086], [1.479, 7.922, 11.38], [10.02, 5.59, 11.571], [7.623, 2.973, 10.041], [3.814, 0.082, 8.49], [1.738, 9.137, 7.567], [10.288, 5.082, 10.019], [8.213, 2.182, 11.33], [5.862, 6.622, 10.776], [8.993, 8.585, 17.498], [3.641, 9.95, 14.417], [0.465, 4.179, 5.902], [3.65, 2.209, 5.625], [4.198, 10.032, 12.878], [7.293, 9.935, 23.109], [2.045, 2.924, 23.126], [10.298, 6.722, 17.574], [2.045, 9.928, 23.114], [4.488, 6.42, 23.175], [4.821, 9.943, 17.831], [5.917, 2.924, 21.635], [9.732, 2.927, 23.172], [7.292, 2.931, 23.102], [0.672, 9.929, 21.642], [9.734, 6.431, 23.166], [1.503, 3.606, 17.354], [0.892, 8.564, 17.671], [5.694, 5.099, 12.903], [3.86, 8.214, 17.545], [4.91, 3.054, 17.791], [7.794, 4.73, 19.008], [2.045, 6.431, 23.125], [4.488, 2.918, 23.17], [0.674, 2.93, 21.651], [2.32, 4.746, 18.961], [1.802, 6.298, 17.067], [10.057, 4.678, 21.357], [7.909, 7.863, 15.701], [2.081, 8.176, 21.163], [3.413, 9.917, 19.319], [3.912, 4.73, 17.722], [6.158, 9.858, 19.39], [7.329, 8.178, 21.158], [2.296, 2.271, 16.026], [10.056, 8.18, 21.351], [0.958, 6.394, 19.476], [2.084, 4.681, 21.17], [8.587, 8.179, 22.74], [3.337, 1.171, 22.748], [7.612, 8.219, 19.056], [6.257, 6.51, 19.472], [7.331, 4.686, 21.153], [2.361, 1.199, 19.111], [4.488, 9.921, 23.173], [7.197, 6.707, 14.324], [9.734, 9.929, 23.165], [8.584, 1.179, 22.736], [7.328, 1.179, 21.151], [1.155, 1.063, 17.408], [3.783, 1.164, 17.563], [10.056, 1.182, 21.352], [4.801, 1.172, 21.351], [7.866, 9.772, 15.139], [4.13, 2.945, 15.86], [4.806, 4.675, 21.36], [3.336, 8.171, 22.748], [6.208, 2.745, 19.408], [4.979, 6.414, 17.798], [8.584, 4.678, 22.74], [2.361, 8.103, 19.037], [5.918, 9.924, 21.64], [3.532, 6.469, 19.328], [9.564, 4.572, 17.724], [8.741, 2.926, 19.34], [2.081, 1.183, 21.163], [4.804, 8.172, 21.357], [6.424, 4.658, 17.551], [7.294, 6.43, 23.119], [8.762, 9.984, 19.437], [0.675, 6.429, 21.648], [5.923, 6.425, 21.645], [3.34, 4.672, 22.753], [7.66, 1.208, 19.053], [9.527, 6.762, 15.792], [6.502, 7.946, 17.254], [4.314, 6.368, 15.732], [1.018, 3.132, 14.762], [6.185, 8.305, 12.624], [3.45, 2.948, 19.304], [2.876, 1.853, 12.627], [2.674, 6.862, 15.527], [2.785, 8.674, 14.843], [10.191, 10.044, 18.121], [0.864, 10.119, 19.562], [8.764, 6.546, 19.032], [7.197, 2.092, 14.881], [6.879, 6.579, 12.529], [9.226, 1.218, 17.644], [2.593, 3.606, 12.859], [1.891, 5.681, 14.271], [4.914, 10.169, 15.465], [10.253, 2.87, 18.046], [9.441, 0.232, 12.389], [6.249, 3.639, 14.113], [6.67, 0.54, 15.461], [0.854, 2.846, 19.555], [4.675, 2.192, 12.2], [3.912, 6.053, 12.558]]}, "run_times": ["melt and quench of 2 cells with the learned potential PET-MAD, 64 runs (166 atoms): 3,304 to 5,383 s each on 4 vCPUs (AMD EPYC, Intel Xeon).", "r²SCAN relaxation, 123 runs (166 atoms): 114 to 1,283 s each on 16 vCPUs (AMD EPYC, Intel Xeon).", "HSE06 single point, 4 runs (166 atoms): 434 to 530 s each on 16 vCPUs (AMD EPYC)."]}